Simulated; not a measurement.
{"series": "Crystals of M(C12H28NP2Se2)2 (C12H28NP2Se2 is CC(C)P(=[Se])(N=P([Se-])(C(C)C)C(C)C)C(C)C)", "what_changes": "the metal M, or the crystal's form", "about": "These values are gathered from the members' own records, and the series may have further members that aren't given here. A pair of members is compared in the methods that have both. The methods disagree on it if two put it in opposite orders, each by more than any stated margin, and it's otherwise too close to tell if one is within that margin. Signs are counted likewise. A percentage is null where the mean size is within the margin. Agreement between methods doesn't show that they're right.", "quantities": [{"quantity": "the static energy of sublimation, in kJ/mol", "methods_and_checks": ["Plane-wave PAW DFT in VASP 6.6.1, at 520 eV, without spin–orbit coupling. rev-vdW-DF2 relaxed the crystal, with its cell and in its starting symmetry unless a mode at Γ proved clearly unstable, and the free molecule. r²SCAN-D4, r²SCAN+rVV10 and, in all but the dearest crystals, PBE0-D4 are single points on those structures. The compound is taken to stay this crystal and to evaporate whole: melting, other crystal forms, the loss of a ligand and decomposition weren't calculated, so a value doesn't show that it can be sublimed. In a check against measurements, rev-vdW-DF2 met our marks for enthalpies and temperatures, but missed our mark for changes between like compounds. They're mostly halides, carbonyls, cyclopentadienyls and β-diketonates, with no amide or alkoxide. Some vibrations, single points and gases' shapes were redone after its first scores. On 69 measured crystals the enthalpy's mean error was 13% in rev-vdW-DF2, 13% in r²SCAN-D4, 19% in r²SCAN+rVV10 and 11% in PBE0-D4, with biases of +8%, +3%, +17% and +3%. Part of that is the measurements', as two of one compound differ by 13% on average, in the 39 that have several. In rev-vdW-DF2 the change between 92 like pairs was off by 14 kJ/mol (81% of its mean size), with the right sign in 40 of the 53 changes of 10 kJ/mol or more. On 29, the kelvins at which a measured pressure is reached were off by 8%, 12%, 8% and 12%, in that order of methods, and the pressures by a mean 1.0, 1.6, 1.0 and 1.7 powers of ten. For the 16 metal-organics, hypothetical packings included, log10 of the calculated pressure over the measured one averaged +1.2, +1.9, +0.1 and +2.4, and 9 M(acac)3's entropies of sublimation were 12 to 20% too high, which r²SCAN+rVV10's high enthalpies offset. Hypothetical packings were off by 24% in 25 enthalpies and 15% in 6 temperatures, in rev-vdW-DF2. The worst temperature, ZrBr4's, was off by -44%."], "members": [{"member": "Ni(C12H28NP2Se2)2 in P-1, COD 7004008", "rev-vdW-DF2": 220.1, "r²SCAN-D4": 193.6, "r²SCAN+rVV10": 220.0, "PBE0-D4": 190.6}, {"member": "Co(C12H28NP2Se2)2 in P-1, COD 4347712", "rev-vdW-DF2": 213.5, "r²SCAN-D4": 185.9, "r²SCAN+rVV10": 213.5, "PBE0-D4": 182.9}, {"member": "Hg(C12H28NP2Se2)2 in P-1, COD 7012980", "rev-vdW-DF2": 221.8, "r²SCAN-D4": 192.8, "r²SCAN+rVV10": 220.1, "PBE0-D4": 191.6}, {"member": "Pb(C12H28NP2Se2)2 in C2/c, COD 4314719", "rev-vdW-DF2": 227.6, "r²SCAN-D4": 202.6, "r²SCAN+rVV10": 230.6, "PBE0-D4": 201.1}], "agreement": {"margin": 2.0, "all methods": {"on_each_member's_sign": {"agree": 4, "disagree": 0}, "on_each_pair's_order": {"agree": 5, "disagree": 0, "too_close_to_tell": 1}}, "r²SCAN-D4 against rev-vdW-DF2": {"on_each_member's_sign": {"agree": 4, "disagree": 0}, "on_each_pair's_order": {"agree": 5, "disagree": 0, "too_close_to_tell": 1}, "mean_difference": -27.0, "mean_absolute_difference_as_percent_of_the_mean_size": 12.2, "mean_absolute_difference_in_changes_between_members_as_percent_of_their_mean_size": 29.8}, "r²SCAN+rVV10 against rev-vdW-DF2": {"on_each_member's_sign": {"agree": 4, "disagree": 0}, "on_each_pair's_order": {"agree": 5, "disagree": 0, "too_close_to_tell": 1}, "mean_difference": 0.3, "mean_absolute_difference_as_percent_of_the_mean_size": 0.5, "mean_absolute_difference_in_changes_between_members_as_percent_of_their_mean_size": 32.3}, "PBE0-D4 against rev-vdW-DF2": {"on_each_member's_sign": {"agree": 4, "disagree": 0}, "on_each_pair's_order": {"agree": 5, "disagree": 0, "too_close_to_tell": 1}, "mean_difference": -29.2, "mean_absolute_difference_as_percent_of_the_mean_size": 13.2, "mean_absolute_difference_in_changes_between_members_as_percent_of_their_mean_size": 29.5}}}]}